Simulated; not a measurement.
{"formula": "Ca3CuNi2(PO4)4", "space_group": "C2/c", "property": "electric field gradients and quadrupole couplings", "method": {"name": "r²SCAN+U (U = 3 eV on Cu and 2.4 eV on Ni)", "program": "our DFT code", "known_error": "In our tests on 74 crystals, none a known magnet or with a U, 83 quadrupole couplings lay typically 10% from the measured ones, but small ones can be far off, and in four salts with nearly degenerate d orbitals Fe's Mössbauer splittings were mostly 1.6 to 3 times too large."}, "notes": ["The gradients are for atoms at rest. Vzz is the tensor's principal value of largest size. A coupling is the size of eQVzz/h, for the isotope's tabulated quadrupole moment Q (Stone, IAEA, INDC(NDS)-0833, 2021). A site's number counts its element's sites in the structure's order.", "The gradient at Ni is less sure than the known error says. In our repeats of gradients over 0.3 × 10²¹ V/m² that passed our other checks, our DFT code's and VASP's sizes differed by over a quarter at 17 of 48 sites of Ni and 12 of 44 of Ir, against 4% of all others.", "The gradients are those of the magnetic state, whose order, uneven filling of the orbitals or slight distortion can give a site a gradient or an asymmetry that the structure's symmetry forbids. Where it makes a site's atoms differ, the largest is given. An NQR line leaves out the hyperfine field of that order, which would split it.", "The remaining notes are on the crystal's structure and ground state.", "In our tests on ten oxides and oxychlorides of divalent Cu, the gap in r²SCAN with a U missed measured ones by 0.4 eV on average, and was from 1.0 too narrow to 0.4 too wide.", "r²SCAN+U can choose the wrong magnetic order, or give one to a crystal that really has none.", "Where Cu is beyond divalent, the gap and the moments can be false: r²SCAN with a U gave both to LaCuO₃, whose films are paramagnetic metals (Wang et al., arXiv:2504.07369, 2025)."], "caution": "Some of these results are doubtful; see the notes after them.", "values": {"sites": {"Ca1": {"Vzz_1e21_V_per_m2": 2.01, "asymmetry": 0.88, "isotope": "43Ca", "quadrupole_coupling_size_MHz": 1.98, "highest_NQR_line_MHz": 0.39}, "Ca2": {"Vzz_1e21_V_per_m2": 1.95, "asymmetry": 0.85, "isotope": "43Ca", "quadrupole_coupling_size_MHz": 1.92, "highest_NQR_line_MHz": 0.38}, "Cu": {"Vzz_1e21_V_per_m2": -9.98, "asymmetry": 0.21, "Vzz_axis": "at 87° to its shortest bond (to O)", "isotope": "63Cu", "quadrupole_coupling_size_MHz": 53.1, "highest_NQR_line_MHz": 26.8}, "Ni": {"Vzz_1e21_V_per_m2": 7.15, "asymmetry": 0.29, "isotope": "61Ni", "quadrupole_coupling_size_MHz": 28.0, "highest_NQR_line_MHz": 14.2}, "P1": {"Vzz_1e21_V_per_m2": -2.36, "asymmetry": 0.34}, "P2": {"Vzz_1e21_V_per_m2": 2.57, "asymmetry": 0.99}, "O1": {"Vzz_1e21_V_per_m2": 7.93, "asymmetry": 0.55, "isotope": "17O", "quadrupole_coupling_size_MHz": 4.91, "highest_NQR_line_MHz": 1.4}, "O2": {"Vzz_1e21_V_per_m2": 7.92, "asymmetry": 0.11, "isotope": "17O", "quadrupole_coupling_size_MHz": 4.91, "highest_NQR_line_MHz": 1.47}, "O3": {"Vzz_1e21_V_per_m2": 8.16, "asymmetry": 0.63, "isotope": "17O", "quadrupole_coupling_size_MHz": 5.05, "highest_NQR_line_MHz": 1.42}, "O4": {"Vzz_1e21_V_per_m2": 8.74, "asymmetry": 0.1, "isotope": "17O", "quadrupole_coupling_size_MHz": 5.41, "highest_NQR_line_MHz": 1.62}, "O5": {"Vzz_1e21_V_per_m2": 9.07, "asymmetry": 0.22, "isotope": "17O", "quadrupole_coupling_size_MHz": 5.61, "highest_NQR_line_MHz": 1.67}, "O6": {"Vzz_1e21_V_per_m2": -8.51, "asymmetry": 0.99, "isotope": "17O", "quadrupole_coupling_size_MHz": 5.27, "highest_NQR_line_MHz": 1.4}, "O7": {"Vzz_1e21_V_per_m2": 8.09, "asymmetry": 0.27, "isotope": "17O", "quadrupole_coupling_size_MHz": 5.0, "highest_NQR_line_MHz": 1.48}, "O8": {"Vzz_1e21_V_per_m2": 8.6, "asymmetry": 0.6, "isotope": "17O", "quadrupole_coupling_size_MHz": 5.33, "highest_NQR_line_MHz": 1.51}}}, "structure": {"cell": {"a": 17.856, "b": 4.799, "c": 16.811, "beta": 117.87}, "sites": [["Ca", "4e", 0, 0.2049, 0.25], ["Ca", "8f", 0.1552, 0.1948, 0.1386], ["Cu", "4c", 0.25, 0.25, 0], ["Ni", "8f", 0.0968, 0.2081, 0.4671], ["P", "8f", 0.0215, 0.3019, 0.6105], ["P", "8f", 0.2176, 0.2459, 0.3736], ["O", "8f", 0.0169, 0.3753, 0.1204], ["O", "8f", 0.0496, 0.1559, 0.6994], ["O", "8f", 0.0665, 0.2026, 0.9627], ["O", "8f", 0.0912, 0.2556, 0.5813], ["O", "8f", 0.1308, 0.2793, 0.3701], ["O", "8f", 0.217, 0.0669, 0.5478], ["O", "8f", 0.2181, 0.3366, 0.2876], ["O", "8f", 0.2507, 0.0556, 0.8994]], "relaxed_in": "r²SCAN+U (U = 3 eV on Cu and 2.4 eV on Ni)", "starting_structure": "a calculated one from the Open Quantum Materials Database"}, "ground_state": {"method": "r²SCAN+U", "program": "our DFT code", "energy_above_hull_meV_per_atom": 0, "magnetic_order": "antiferromagnetic"}, "notes_on_the_results": {"notes": ["By Löwdin's projections, Cu's d orbitals hold 9.26 electrons, and dxy + dx²−y² − (dxz + dyz)/2 − dz² is −0.65, with z along the axis of Vzz. These counts move charge from anions to cations, so they compare only between sites with like neighbours, and to about 0.03 electron. A positive imbalance makes Vzz more positive, but uneven p orbitals, which aren't counted, often outweigh it.", "Where the asymmetry is near 1, Vzz's sign and axis say little.", "The remaining notes are on the crystal's structure and ground state.", "The electrons with a U may settle in several states, and this is the lowest that a search found in this cell."]}, "run_times": {"this_property": ["Our DFT code, r²SCAN+U single point with electric field gradients (104 atoms, 60 k-points, spin-polarised): 16 min on 32 vCPUs (Intel Xeon).", "Our DFT code, r²SCAN+U single point (104 atoms, 60 k-points, spin-polarised): 20 min on 32 vCPUs (Intel Xeon).", "Together these used 19 vCPU-hours."]}}